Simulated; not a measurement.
{"formula": "PbCo3(P2O7)2", "space_group": "P2_1/c", "property": "orbital make-up of the electronic states", "method": {"name": "r²SCAN+U (U = 2.3 eV on Co), with Löwdin's projections of the states", "program": "our DFT code", "known_error": "In our tests on eleven compounds of Cr to Ni, VASP's U, which acts on other orbitals than our DFT code's, gave the d states 1 to 9 points more of the valence edge, in one made the lowest empty state another band's, and moved the d states' centre up by up to 0.4 eV and the anion's p down by up to 0.6 in the five where those were compared, while another choice of orbitals often changes a share by 10 to 60% of itself."}, "notes": ["Our DFT code projects the states on free atoms' orbitals, made orthogonal by Löwdin's method, and our own script averages over energy, so counts and shares are approximate.", "A shell's centre is the mean energy of the middle 80% of its filled states, over all its element's atoms, and its marks are the means around their 10% and 90% points. Its count includes its share of the bonds, so a formally empty shell has one too.", "What a shell has below the lowest energy that is counted, as in the 2s bands of N, O and F, is left out, so its count can be short.", "Energies are from the valence-band top, and states are counted down to −12 eV, or −17 for Pb 6s. A shell may have gaps between its marks, so its centre is a mean and needn't be a level. Weight in a distant band can pull a mark far out, and the centre too.", "The U lowers the filled states of the shell that it acts on and raises the empty ones, so these figures depend on its size.", "The shares of the highest filled and the lowest empty state are means over any states that are degenerate with them. Those within 0.3 eV can differ, since a flatter band nearby can outweigh that state.", "The rest of the states lies in shells that aren't named, such as most elements' outer s, or in no orbital, as between the atoms. Most metals' empty p shells aren't projected on, so their neighbours' counts and shares take in part of that weight.", "These states are calculated without spin–orbit coupling, which would split Pb 6p.", "The remaining notes are on the crystal's structure and ground state.", "In our tests on oxides, the gap in r²SCAN with a U missed measured ones by 0.5 eV on average, and was about as often too wide as too narrow.", "r²SCAN+U can choose the wrong magnetic order, or give one to a crystal that really has none."], "caution": "The crystal's structure or ground state is in some doubt; see the notes after the results.", "structure": {"cell": {"a": 7.501, "b": 7.766, "c": 9.556, "beta": 112.15}, "sites": [["Pb", "2a", 0, 0, 0], ["Co", "2b", 0.5, 0, 0], ["Co", "4e", 0.3146, 0.1252, 0.4728], ["P", "4e", 0.1048, 0.0562, 0.7014], ["P", "4e", 0.3898, 0.7035, 0.1948], ["O", "4e", 0.0974, 0.5177, 0.8072], ["O", "4e", 0.1241, 0.1748, 0.5825], ["O", "4e", 0.1842, 0.6298, 0.1799], ["O", "4e", 0.2313, 0.1172, 0.8625], ["O", "4e", 0.3469, 0.6246, 0.6137], ["O", "4e", 0.4734, 0.5775, 0.1137], ["O", "4e", 0.4989, 0.2104, 0.1349]], "relaxed_in": "r²SCAN+U (U = 2.3 eV on Co)", "starting_structure": "a calculated one from the Materials Project"}, "values": {"filled_shells": {"Pb 6s": {"electrons_per_atom": 2.0, "centre_eV": -5.52, "lower_mark_eV": -8.0, "upper_mark_eV": -1.2}, "Pb 6p": {"electrons_per_atom": 0.8, "centre_eV": -4.21, "lower_mark_eV": -7.0, "upper_mark_eV": -1.8}, "Co 3d": {"electrons_per_atom": 7.2, "centre_eV": -2.32, "lower_mark_eV": -5.2, "upper_mark_eV": -0.3}, "P 3p": {"electrons_per_atom": 1.1, "centre_eV": -6.11, "lower_mark_eV": -9.6, "upper_mark_eV": -2.9}, "O 2p": {"electrons_per_atom": 5.1, "centre_eV": -3.76, "lower_mark_eV": -7.5, "upper_mark_eV": -1.2}}, "shares_within_0.3_eV_of_the_valence_band_top_percent": {"Co 3d": 71, "O 2p": 27, "Pb 6s": 1, "the rest": 1}, "shares_within_0.3_eV_of_the_conduction_band_bottom_percent": {"Co 3d": 95, "O 2p": 3, "the rest": 1}, "shares_of_the_highest_filled_state_percent": {"Co 3d": 67, "O 2p": 31, "Pb 6s": 1, "the rest": 1}, "shares_of_the_lowest_empty_state_percent": {"Co 3d": 97, "O 2p": 2, "the rest": 1}}, "ground_state": {"method": "r²SCAN+U", "program": "our DFT code", "energy_above_hull_meV_per_atom": 0, "magnetic_order": "antiferromagnetic"}, "notes_on_the_results": {"notes": ["The remaining notes are on the crystal's structure and ground state.", "The electrons with a U may settle in several states, and this is the lowest that a search found in this cell."]}, "run_times": {"this_property": ["Our DFT code, r²SCAN+U single point with density of states (44 atoms, 48 k-points, 392-point k-mesh for the density of states, spin-polarised): 7.5 min on 16 vCPUs (AMD EPYC)."]}}